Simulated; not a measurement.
{"formula": "La6PtO12", "space_group": "R-3", "property": "electric field gradients and quadrupole couplings", "method": {"name": "r²SCAN", "program": "dft", "known_error": "In our tests on 74 crystals, none a known magnet or with a U, 83 quadrupole couplings lay typically 10% from the measured ones, but small ones can be far off, and in four salts with nearly degenerate d orbitals Fe's Mössbauer splittings were mostly 1.6 to 3 times too large."}, "notes": ["The gradients are for atoms at rest. Vzz is the tensor's principal value of largest size. A coupling is the size of eQVzz/h, for the isotope's tabulated quadrupole moment Q (Stone, IAEA, INDC(NDS)-0833, 2021). A site's number counts its element's sites in the structure's order.", "Spin–orbit coupling is left out, which can move the gradients at and beside Pt. In our tests it moved some heavy elements' by next to nothing, and Bi's in Bi₂Se₃ by over half.", "The remaining notes are on the crystal's structure and ground state.", "The ground state's two gaps alone don't show whether spin–orbit coupling has inverted the bands.", "The magnetic orders were compared without spin–orbit coupling, which is strong on Pt, and can change which is lowest.", "r²SCAN can choose the wrong magnetic order, or give one to a crystal that really has none."], "caution": "The crystal's structure or ground state is in some doubt; see the notes after the results.", "values": {"sites": {"La": {"Vzz_1e21_V_per_m2": -20.8, "asymmetry": 0.36, "Vzz_axis": "towards a neighbouring O", "isotope": "139La", "quadrupole_coupling_size_MHz": 104, "highest_NQR_line_MHz": 21.9}, "Pt": {"Vzz_1e21_V_per_m2": null}, "O1": {"Vzz_1e21_V_per_m2": 2.07, "asymmetry": 0.77, "isotope": "17O", "quadrupole_coupling_size_MHz": 1.28, "highest_NQR_line_MHz": 0.351}, "O2": {"Vzz_1e21_V_per_m2": 11.7, "asymmetry": 0.41, "isotope": "17O", "quadrupole_coupling_size_MHz": 7.26, "highest_NQR_line_MHz": 2.11}}}, "structure": {"cell": {"a": 10.319, "c": 9.938}, "sites": [["La", "18f", 0.0478, 0.2557, 0.6488], ["Pt", "3a", 0, 0, 0], ["O", "18f", 0.0377, 0.2279, 0.405], ["O", "18f", 0.0432, 0.1802, 0.894]], "relaxed_in": "r²SCAN", "starting_structure": "a calculated one from the Alexandria database"}, "ground_state": {"method": "r²SCAN", "program": "dft", "energy_above_hull_meV_per_atom": 51, "magnetic_order": "ferromagnetic"}, "notes_on_the_results": {"notes": ["In 10²¹ V/m², Vzz comes out as +17.5 (asymmetry 0.07) at Pt. That isn't given as a value, since it's what is left of large parts that cancel, on which our codes have disagreed.", "The gradients are those of the magnetic state, whose order, uneven filling of the orbitals or slight distortion can give a site a gradient or an asymmetry that the structure's symmetry forbids. Where it makes a site's atoms differ, the largest is given. Vzz runs from −20.8 to −18.1 at La, from +1.95 to +2.07 at O1 and from +7.9 to +11.7 at O2. An NQR line leaves out the hyperfine field of that order, which would split it.", "The remaining notes are on the crystal's structure and ground state.", "A distortion to a lower symmetry strains the crystal by up to 0.5% and shifts atoms by up to 0.06 Å, which is averaged out in the structure that is given.", "Without a U, the gap in r²SCAN of a compound with moments on an open d shell can be several times too narrow.", "By the formula's charges, its Pt has four 5d electrons, and in an octahedron spin–orbit coupling usually leaves such an ion with no moment (J = 0). So the real crystal may well have no moments on Pt, and no order of them. In our tests K₂OsBr₆ and Ba₂YIrO₆ kept their moments even with the coupling, though both are really non-magnetic (Warzanowski et al., doi:10.1103/PhysRevB.108.125120, 2023; and Hammerath et al., arXiv:1707.06027, 2017)."]}, "run_times": {"this_property": ["r²SCAN single point with electric field gradients (19 atoms, 144 k-points, spin-polarised): 54 s on 16 vCPUs (AMD EPYC)."]}}